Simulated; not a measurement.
{"formula": "H14SiC4N2F6", "space_group": "P-1", "property": "large polarons", "method": {"name": "r²SCAN+rVV10, by Fröhlich's model and Feynman's solution of it, from the band masses, the Born charges and the vibrations at Γ, with the response to a field in r²SCAN", "program": "dft", "known_error": "In our tests on six simple semiconductors and halides, the electrons' coupling lay within 20% of the value that follows from measurements in five (listed by Devreese, arXiv:cond-mat/0004497) and was half of it in CuCl (whose measured phonon we took from memory), and holes, edges of d or f bands and compounds of Pb, Bi or Po weren't tested."}, "notes": ["Masses are in electron masses, at the polar phonons' energy from each band edge, and α is the Fröhlich coupling. The model leaves out short-range forces, which can trap a carrier whatever its α.", "Here k is in the reciprocal vectors of the cell that is given.", "The remaining notes are on the crystal's structure and ground state.", "In a crystal of molecules, the gap in r²SCAN+rVV10 was typically 35 to 45% narrower than by G₀W₀ in our tests."], "structure": {"cell": {"a": 5.581, "b": 5.689, "c": 7.637, "alpha": 86.73, "beta": 82.79, "gamma": 62.13}, "sites": [["N", "2i", 0.2962, 0.3502, 0.1797], ["H", "2i", 0.1101, 0.3731, 0.1537], ["H", "2i", 0.151, 0.6667, 0.4628], ["H", "2i", 0.2205, 0.4181, 0.6254], ["H", "2i", 0.3029, 0.5266, 0.1542], ["H", "2i", 0.3298, 0.0821, 0.3834], ["H", "2i", 0.4422, 0.2093, 0.0946], ["H", "2i", 0.4447, 0.778, 0.6246], ["Si", "1a", 0, 0, 0], ["C", "2i", 0.1463, 0.4786, 0.4961], ["C", "2i", 0.3457, 0.266, 0.3653], ["F", "2i", 0.1518, 0.7187, 0.8749], ["F", "2i", 0.1781, 0.1285, 0.8715], ["F", "2i", 0.2589, 0.86, 0.1306]], "relaxed_in": "r²SCAN+rVV10", "starting_structure": "a measured one from the Crystallography Open Database"}, "values": {"electron_frohlich_coupling": 4.97, "electron_polaron_binding_meV": 249, "electron_polaron_mass_m_e": 6.4, "hole_frohlich_coupling": null, "hole_polaron_binding_meV": null, "hole_polaron_mass_m_e": null, "mean_longitudinal_polar_phonon_meV": 46}, "ground_state": {"method": "r²SCAN+rVV10", "program": "dft", "energy_above_hull_meV_per_atom": 48, "magnetic_order": "none"}, "notes_on_the_results": {"notes": ["ε∞ is 2.15 and ε₀ is 4.01, and 1/ε∞ − 1/ε₀, as a mean over directions, is 0.216. The longitudinal polar modes that screen most lie between 17 and 98 meV. One mean stands for them only roughly.", "Electrons, at Γ: the conductivity mass is 1.5, and α uses ⟨√m⟩² = 1.5. Summed over the polar modes, α is 4.97, and with a mean phonon of 46 meV the length √(ħ/2mω) is 7.3 Å. The polaron is bound by 249 meV, and its mass is 6.4. By direction and band, the masses run from about 0.92 to 2.9 or more, so one mass stands for them only roughly.", "Holes, at Γ: the conductivity mass is 6.9, and α uses ⟨√m⟩² = 6.4. Summed over the polar modes, α is 10.15, and with a mean phonon of 46 meV the length √(ħ/2mω) is 3.6 Å. The polaron is bound by 634 meV, and its mass is 1100. With the band's anisotropy, the coupling adds to the polaron's mass, to first order, as α = 11.98 would in a round band. By direction and band, the masses run from about 2.9 to 26 or more, so one mass stands for them only roughly. The polaron's binding and mass are unsure, since so strongly coupled a carrier may well trap itself and hop, which a large polaron's model doesn't describe. Many carriers would lie further from the edge than the band was followed, so the conductivity mass and the polaron's mass are rough. None of these numbers for the holes counts as a value, since in r²SCAN+rVV10 another valley at a point near k = (0.15, 0.34, 0.44), or a flat stretch of the band, lies within 0.05 eV of their edge, and the model leaves that out.", "Each band within 0.12 eV of an edge is calculated out to 0.4 Å⁻¹ from it, and interpolated smoothly between the calculated directions. The conductivity mass is from the carriers' mean squared speed in those bands, by Boltzmann's weights. Their kT is set to two fifths of the phonons' energy, so that a parabolic band's current would be carried at that energy.", "For the coupling and the range of masses, a band is taken as a parabola in each direction, which understates α and the polaron's mass where it flattens further out. Where it doesn't reach the phonons' energy, the parabola is fitted where it comes nearest to that, and is rough. In the coupling, a split-off band counts by its Boltzmann factor at 300 K, or is left out if it's over 0.04 eV away and flat in some direction. A polaron's mass is the conductivity mass times the factor that Feynman's whole solution gives for the ellipsoid that best fits its band.", "The remaining notes are on the crystal's structure and ground state.", "Its volume ends 8% smaller than in the measured structure from which it began. The calculation leaves out thermal and zero-point expansion."]}, "run_times": {"this_property": ["r²SCAN+rVV10 finite-difference Γ-point phonons with their ground state (27 atoms, 48 k-points): 13 min on 16 vCPUs (Intel Xeon).", "r²SCAN DFPT permittivity and Born charges with their ground state (27 atoms, 48 k-points, further k-points of its own for the field's response): 9 s on 16 vCPUs (AMD EPYC).", "r²SCAN+rVV10 single point with band energies, 3 runs (27 atoms, 48 k-points): from 5 s (bands at 189 k-points) to 6 s (bands at 15 k-points) on 16 vCPUs, summing to 16 s.", "Together these used 3.7 vCPU-hours."]}}